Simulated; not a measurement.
{"formula": "MgGa2Br8", "space_group": "C2/m", "property": "orbital make-up of the electronic states", "method": {"name": "r²SCAN+rVV10, with Löwdin's projections of the states", "program": "our DFT code", "known_error": "In our tests on 61 crystals, our DFT code and VASP agreed within 0.05 eV on a centre and 1 point on a share nine times in ten, but another choice of orbitals often changes a share by 10 to 60% of itself, and typically moves a centre by 0.1 eV, or by 0.3 for an early metal's d and 0.7 for a metal's p."}, "notes": ["Our DFT code projects the states on free atoms' orbitals, made orthogonal by Löwdin's method, and our own script averages over energy, so counts and shares are approximate.", "A shell's centre is the mean energy of the middle 80% of its filled states, over all its element's atoms, and its marks are the means around their 10% and 90% points. Its count includes its share of the bonds, so a formally empty shell has one too.", "Energies are from the valence-band top, and states are counted down to −17 eV. A shell may have gaps between its marks, so its centre is a mean and needn't be a level. Weight in a distant band can pull a mark far out, and the centre too.", "The shares of the highest filled and the lowest empty state are means over any states that are degenerate with them. Those within 0.3 eV can differ, since a flatter band nearby can outweigh that state.", "The rest of the states lies in shells that aren't named, such as most elements' outer s, or in no orbital, as between the atoms. Most metals' empty p shells aren't projected on, so their neighbours' counts and shares take in part of that weight.", "These states are calculated without spin–orbit coupling, which would split Br 4p.", "The remaining notes are on the crystal's structure and ground state.", "The gap of a halide in r²SCAN+rVV10 is typically 25 to 35% too narrow, by our tests."], "caution": "The crystal's structure or ground state is in some doubt; see the notes after the results.", "structure": {"cell": {"a": 13.319, "b": 8.052, "c": 6.292, "beta": 92.79}, "sites": [["Mg", "2a", 0, 0, 0], ["Ga", "4i", 0.1775, 0, 0.6222], ["Br", "4i", 0.1741, 0, 0.2485], ["Br", "4i", 0.3426, 0, 0.7392], ["Br", "8j", 0.0852, 0.2255, 0.758]], "relaxed_in": "r²SCAN+rVV10", "starting_structure": "a calculated one from the Alexandria database"}, "values": {"filled_shells": {"Ga 4s": {"electrons_per_atom": 1.0, "centre_eV": -7.12, "lower_mark_eV": -14.5, "upper_mark_eV": -5.3}, "Ga 4p": {"electrons_per_atom": 1.6, "centre_eV": null, "lower_mark_eV": null, "upper_mark_eV": -1.9}, "Br 4p": {"electrons_per_atom": 5.4, "centre_eV": -1.51, "lower_mark_eV": -3.7, "upper_mark_eV": -0.3}}, "shares_within_0.3_eV_of_the_valence_band_top_percent": {"Br 4p": 99, "Ga 4p": 1, "the rest": 1}, "shares_within_0.3_eV_of_the_conduction_band_bottom_percent": {"Ga 4s": 46, "Br 4p": 40, "Ga 4p": 1, "the rest": 13}, "shares_of_the_highest_filled_state_percent": {"Br 4p": 99, "the rest": 1}, "shares_of_the_lowest_empty_state_percent": {"Ga 4s": 46, "Br 4p": 38, "the rest": 16}}, "ground_state": {"method": "r²SCAN+rVV10", "program": "our DFT code", "energy_above_hull_meV_per_atom": 7, "magnetic_order": "none"}, "notes_on_the_results": {"notes": ["Part of Ga 4p lies far down, among the s bands, which pull its lower mark down to −14.3 eV, and can pull its centre too, which comes out at −6.19 eV, so neither is given as a value.", "The remaining notes are on the crystal's structure and ground state.", "The crystal's relaxation moved far from the starting structure.", "The crystal lies 7 meV per atom above another structure of this formula, one built by analogy with a form of MgAl₂Cl₈, in space group C2/c."]}, "run_times": {"this_property": ["Our DFT code, r²SCAN+rVV10 single point with density of states (11 atoms, 4×4×4 k-mesh, 576-point k-mesh for the density of states): 42 s on 16 vCPUs (Intel Xeon)."]}}